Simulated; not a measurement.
{"formula": "MgIn", "space_group": "Cm", "property": "optical response and colour of a metal", "method": {"name": "r²SCAN", "program": "dft", "known_error": "In our tests on 21 metals, its reflectance near 633 nm missed the measured one by 4 percentage points in the median, but by 19 to 28 in copper, TiN and AuAl₂, and in an earlier test by 38 in VN."}, "notes": ["The spectrum is that of independent particles, without local fields or spin–orbit coupling. The free electrons' damping isn't calculated, but taken as 0.1 eV. The transitions between bands are smeared by 0.1 eV, and their lifetimes, which would smooth peaks and dips, are left out.", "A reflectance is a flat surface's at normal incidence, and the colour is that of its mirror reflection in daylight. They and ε are means over polarisations. The film is free-standing and has that mean ε, and the sunlight is AM1.5G. The sphere is far smaller than the wavelength, and a value for a range is a mean over photon energy.", "The lowest plasmon is taken as the first energy at which ε₁ rises through zero with an ε₂ under 2, or under 5 if that zero is sharp. The strongest peak of energy loss can lie far higher. Over 8 eV ε₁ often grazes zero, so the plasmon can be many eV wide, and another zero could have counted. Its energy hasn't been tested against measurement."], "caution": "The crystal's structure or ground state is in some doubt; see the notes after the results.", "structure": {"cell": {"a": 11.238, "b": 3.361, "c": 7.839, "beta": 108.39}, "sites": [["Mg", "2a", 0, 0, 0], ["Mg", "2a", 0.0576, 0, 0.6065], ["Mg", "2a", 0.367, 0, 0.2668], ["In", "2a", 0.3422, 0, 0.6595], ["In", "2a", 0.6477, 0, 0.3317], ["In", "2a", 0.7186, 0, 0.936]], "relaxed_in": "r²SCAN", "starting_structure": "a calculated one from the Alexandria database"}, "values": {"unscreened_plasma_energy_of_free_electrons_eV": 7.39, "least_unscreened_plasma_energy_over_polarisations_eV": 6.33, "polarisation_of_plasmon_and_onset": "in the direction in which the crystal conducts best", "lowest_plasmon_eV": 11.33, "interband_onset_eV": null, "reflectance_percent": {"450 nm": 88, "550 nm": 88, "633 nm": 88, "650 nm": 88}, "permittivity_at_633_nm": {"ε1": -38, "ε2": 17}, "interband_ε2": {"0.5 eV": 169, "0.75 eV": 110, "1 eV": 69, "1.25 eV": 55, "1.5 eV": 37, "2 eV": 15, "3 eV": 4.5, "5 eV": 0.96}, "plasmonic_quality_−ε1/ε2_at_633_nm": 2.2, "colour_CIELAB": {"L*": 95, "a*": 0, "b*": 0, "C*": 0}, "sunlight_absorbed_by_an_opaque_piece_percent": 12, "daylight_through_a_10_nm_film_percent": 16, "width_of_hyperbolic_range_eV": 0.0, "absorption_of_a_small_sphere_in_water_um2_per_um3": {"400 to 700 nm": 4.4, "700 to 1350 nm": 1.2}, "mean_interband_ε2_from_800_to_2500_nm": 81}, "ground_state": {"method": "r²SCAN", "program": "dft", "energy_above_hull_meV_per_atom": 49, "magnetic_order": "none"}, "notes_on_the_results": {"notes": ["The free electrons' plasma energy is 7.39 eV (7.9 at 5° from c, 7.8 along b and 6.3 nearly perpendicular to the bc plane). The plasmon is given for light polarised in the direction in which the crystal conducts best. With the transitions between bands, the lowest plasmon lies at 11.33 eV, where that polarisation's ε₁ rises through zero and ε₂, with the free electrons' part, is 0.09.", "For light polarised in the direction in which the crystal conducts best, the ε₂ of the transitions between bands is already over 1 at 0.3 eV, the lowest energy that is looked at, so no onset is given. A clear window, in which it stays under 1 just above the plasmon, is looked for only where the plasmon lies under 5 eV.", "At 633 nm, depending on the polarisation, the reflectance runs from 85 to 90%, a contrast of 6 points by the unrounded values.", "The absorption of a small sphere of it in water has no strong, clear peak between 0.5 and 5 eV, but rises to 124 μm² per μm³ by 5 eV. The sphere's plasmon needs ε₁ near −3.5 and a small ε₂.", "The remaining notes are on the crystal's structure and ground state.", "The crystal lies 49 meV per atom above another structure of this formula, a measured one (COD 1538230) in space group P4/mmm."]}, "run_times": {"this_property": ["r²SCAN single point with independent-particle optics (6 atoms, 480 k-points, 240-point k-mesh for the optics, 77 bands, k·p interpolation between the k-points): 3.0 min on 4 vCPUs (Intel Xeon)."]}}